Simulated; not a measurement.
{"formula": "RbNaSnF6", "space_group": "Pbcn", "property": "band gap", "method": {"name": "HSE06, without phonons or spin–orbit coupling, but for the values that name the coupling", "program": "dft"}, "notes": ["The change that spin–orbit coupling makes to the gap is from HSE06 made self-consistent with it."], "structure": {"cell": {"a": 8.118, "b": 13.113, "c": 10.872}, "sites": [["Rb", "4c", 0, 0.069, 0.25], ["Rb", "4c", 0, 0.6297, 0.25], ["Na", "8d", 0.2455, 0.358, 0.0755], ["Sn", "8d", 0.2508, 0.3632, 0.4276], ["F", "8d", 0.0195, 0.3837, 0.4751], ["F", "8d", 0.0177, 0.1621, 0.8821], ["F", "8d", 0.1852, 0.0002, 0.4833], ["F", "8d", 0.2073, 0.2204, 0.3782], ["F", "8d", 0.2088, 0.424, 0.2639], ["F", "8d", 0.2122, 0.1868, 0.0982]], "relaxed_in": "r²SCAN", "starting_structure": "a measured one from the Crystallography Open Database"}, "values": {"band_gap_eV": 7.78, "gap_type": "direct", "valence_top_at": "Γ", "conduction_bottom_at": "Γ", "least_direct_gap_eV": 7.78, "band_gap_with_spin_orbit_eV": 7.77, "least_direct_gap_with_spin_orbit_eV": 7.77}, "ground_state": {"method": "r²SCAN", "program": "dft", "energy_above_hull_meV_per_atom": 1, "band_gap_eV": 6.33, "band_gap_with_spin_orbit_eV": 6.34, "magnetic_order": "none"}, "notes_on_the_results": {"on_the_method": {"known_error": "In our tests on 19 halides to which it gave over 6 eV, HSE06 was 2 eV narrower than the measured gap on average."}}, "run_times": {"this_property": ["HSE06 single point with band energies (72 atoms, 4 k-points, bands at 6 k-points): 1.9 min on 32 vCPUs (Intel Xeon).", "HSE06 single point (72 atoms, 4 k-points): 24 s on 32 vCPUs (Intel Xeon).", "HSE06+SOC single point (72 atoms, 4 k-points): 9.2 min on 32 vCPUs (Intel Xeon).", "Together these used 6.1 vCPU-hours."]}}